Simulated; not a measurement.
{"material": "amorphous SiO₂/largely crystalline HfO₂ with an oxide layer of Sc", "family": "dipole layers between amorphous silica and largely crystalline hafnia", "design": {"dopant": "Sc", "codopant": null, "share": 50}, "added_cations_1e14_per_cm2": {"Sc": 7.26}, "method": "Learned potentials made this structure. NEP89 quenched the two films, and PET-MAD relaxed them, and then, with every mass set to 25 u, melted the middle of the stack at 5000 K, held it at 3200 K for 4.5 ps, cooled it to 1400 K in 9 ps and then to 100 K, and relaxed it. r²SCAN at 500 eV (PAW, Γ point, dipole correction) then relaxed it for up to 12 steps, towards 0.12 eV/Å. Atoms tagged 0 stayed where the potentials put them, and those tagged 2 moved as one body. The undoped stacks' and crystalline oxides' values were calculated beforehand in the DFT code, with the same PAW files. A threshold shift is the vacuum step of a blank, which is the same stack with a layer of HfO₂, less this stack's.", "check_against_measurements": "This method missed its check: for six elements, differences between mean shifts were 0.32 V off, where 0.25 was allowed and predicting no change gives 0.44. That supports a large change's direction, and not its size. The other quantities are unchecked. Measured with Sc alone, in other stacks: −0.05 V for a whole film of its oxide, with fixed charge taken out (Adachi et al., ECS Transactions 11(4), 157, 2007).", "limits": "There is no silicon channel, gate metal or fixed charge, and the layer was put at the interface by hand. The potentials have no explicit long-range electrostatics. PET-MAD's energies favour large dipoles more than r²SCAN's do, so it probably exaggerates differences between layers. The slab's free faces can set its gap. The melt's height is fixed by an assumed volume for each oxide, which the added thickness mostly repeats.", "note": "This is one small glass. Its step scatters from glass to glass by 0.6 to 1.2 V, depending on the layer, so only the mean of many is a prediction. A state's shares are as the DFT code divides it among the atoms, and another division would give other shares.", "zero_of_the_shifts": "The blank only adds HfO₂ to HfO₂, which should shift nothing, yet its vacuum step lies 0.26 ± 0.05 V from that of the stack with no layer, for an unknown cause. So the zero of these shifts is unsure by about that much, and those from the blank were mostly more negative than the measured ones. This layer's mean shift is negative from the blank and positive from the stack with no layer, so the calculation doesn't show which way it moves a threshold.", "threshold_shift_of_all_cells_V": {"mean": -0.062, "standard_error": 0.065, "cells": 127, "mean_from_the_stack_with_no_layer": 0.209}, "r2SCAN": {"vacuum_step_hafnia_less_silica_eV": -2.403, "slab_gap_eV": 2.994, "highest_filled_state_shares": {"O": 0.95, "Si": 0.05, "Hf": 0.0, "Sc": 0.0}, "lowest_empty_state_shares": {"O": 0.47, "Si": 0.0, "Hf": 0.5, "Sc": 0.03}, "threshold_shift_V": 1.629, "largest_force_left_eV_per_angstrom": 0.139, "dopants": {"Sc": {"effective_coordination_number": 4.87, "oxygen_bond_angstrom": 2.08, "share_of_its_oxygens_on_Si": 0.37, "share_of_its_oxygens_on_Hf": 0.67}}, "Si_O_Si_bridges": 43, "oxygens_on_one_Si": 11, "O_O_bonds": 0}, "structure_from_the_learned_potentials": {"cell_angstrom": [10.5, 10.5, 29.0], "elements": "O O O O O O Si O O O O Si O Si O O O O O O Si Si O O O Si O O Si Si O O Si O O O Si Si O O O Si O Si O Si O O O O O Si Si Si O O Si Si O Si O Si O Si O O O Si O O O Si O O O Hf O O O Hf Hf Hf O O O Hf Hf O O O O O O O O O O O Hf O O Hf O Hf O Hf O O Hf Hf O O Hf O O Hf Hf Hf O O O O O Hf Hf Hf O O O O O O Hf O O O Hf Hf O O Hf Hf O O O O Sc O O Sc Sc O Sc Sc O Sc O O Sc Sc O O O O", "tags": "10001101011011010100010001101011110100110100101110011000110110110010001012112222121121221212222111111221211221212112211222212111121221121112221211111111111111111111", "positions_angstrom": [[0.065, 5.545, 12.725], [0.661, 9.747, 8.311], [6.392, 0.08, 6.047], [7.056, 6.276, 7.936], [9.388, 1.38, 11.914], [6.569, 4.286, 9.772], [3.548, 4.322, 8.558], [2.801, 8.125, 15.172], [1.014, 5.761, 5.688], [0.984, 9.46, 10.797], [7.466, 3.063, 11.813], [2.032, 4.522, 5.987], [4.016, 7.545, 11.241], [7.211, 9.584, 10.006], [0.21, 8.219, 6.193], [8.698, 2.119, 9.584], [8.786, 9.761, 7.036], [3.901, 5.405, 9.659], [6.623, 9.384, 8.461], [3.448, 2.837, 9.206], [7.683, 5.137, 8.867], [5.545, 7.479, 11.763], [4.848, 4.446, 7.589], [6.923, 8.059, 6.111], [3.56, 4.6, 5.336], [0.486, 6.45, 9.628], [5.984, 5.885, 11.738], [0.083, 6.417, 8.1], [1.469, 10.411, 9.567], [8.781, 2.547, 8.061], [6.459, 8.44, 10.851], [2.481, 5.379, 11.777], [3.764, 9.049, 16.057], [2.902, 9.796, 17.261], [0.452, 0.403, 5.933], [1.314, 0.749, 12.775], [10.4, 6.648, 6.49], [6.131, 1.59, 6.614], [0.532, 4.911, 10.163], [10.324, 7.12, 14.974], [1.228, 3.154, 5.538], [1.003, 4.711, 11.692], [7.602, 1.926, 7.173], [0.953, 1.858, 6.5], [1.98, 7.073, 9.731], [5.069, 4.354, 5.982], [8.384, 5.567, 10.309], [5.662, 7.824, 13.321], [8.828, 9.439, 10.142], [2.431, 1.623, 7.109], [10.278, 2.245, 7.554], [0.508, 1.627, 11.701], [8.056, 1.764, 11.006], [3.51, 1.493, 8.301], [5.62, 2.829, 5.662], [5.017, 1.381, 7.767], [0.455, 5.803, 14.264], [7.237, 4.78, 11.288], [8.871, 6.285, 6.003], [3.105, 6.371, 10.645], [0.96, 1.359, 10.153], [7.275, 6.494, 6.345], [9.629, 8.968, 12.697], [9.991, 8.832, 11.13], [2.263, 4.556, 7.599], [8.531, 4.134, 7.929], [10.113, 7.319, 10.635], [10.399, 9.663, 6.866], [6.222, 5.468, 5.59], [3.064, 0.186, 9.11], [4.071, 10.424, 15.193], [7.186, 9.444, 6.926], [4.768, 2.909, 17.328], [4.143, 10.31, 23.652], [4.968, 8.158, 16.581], [9.575, 7.54, 19.265], [9.38, 2.663, 21.651], [7.64, 7.87, 23.607], [7.645, 10.312, 23.655], [5.891, 3.911, 23.235], [5.906, 2.571, 19.185], [7.642, 1.252, 22.13], [2.606, 4.202, 19.411], [5.696, 0.653, 17.96], [4.141, 2.617, 23.602], [8.021, 1.421, 16.399], [4.146, 6.497, 22.129], [9.392, 0.133, 21.841], [9.872, 5.945, 18.074], [4.14, 5.06, 23.66], [8.92, 8.214, 17.498], [2.386, 2.657, 21.649], [0.646, 5.057, 23.664], [9.388, 7.911, 21.649], [5.894, 0.134, 21.837], [0.121, 3.416, 18.289], [6.815, 6.293, 17.393], [7.873, 6.564, 20.051], [2.327, 2.35, 19.588], [7.422, 1.297, 20.009], [9.474, 0.836, 17.896], [5.895, 9.162, 23.227], [5.888, 2.66, 21.646], [6.222, 4.349, 16.691], [7.641, 5.062, 23.664], [9.344, 2.213, 19.287], [5.85, 4.525, 18.924], [0.636, 2.615, 23.605], [9.39, 3.912, 23.239], [6.064, 6.528, 19.256], [5.894, 5.381, 21.845], [4.213, 1.595, 19.961], [7.642, 6.5, 22.134], [4.153, 6.722, 19.981], [6.548, 8.546, 18.841], [2.396, 9.159, 23.227], [0.646, 6.494, 22.132], [3.712, 1.312, 16.694], [2.472, 6.842, 17.779], [2.402, 7.906, 21.642], [7.635, 2.619, 23.607], [4.15, 7.868, 23.6], [9.394, 5.385, 21.852], [2.56, 8.015, 19.495], [4.142, 1.248, 22.127], [1.265, 5.219, 18.404], [0.702, 8.937, 19.027], [0.419, 9.967, 15.55], [0.574, 1.418, 20.056], [0.651, 7.865, 23.599], [7.652, 2.876, 17.986], [2.394, 5.379, 21.842], [9.393, 9.164, 23.232], [1.994, 1.559, 17.756], [7.835, 5.091, 12.913], [0.644, 10.306, 23.658], [3.151, 6.194, 15.869], [5.681, 10.057, 19.634], [0.857, 6.596, 20.002], [2.39, 0.131, 21.838], [0.641, 1.247, 22.132], [2.392, 3.911, 23.235], [3.886, 9.448, 19.774], [5.895, 7.91, 21.642], [7.709, 4.975, 15.459], [0.853, 3.168, 12.098], [9.322, 8.936, 14.613], [2.316, 1.865, 15.308], [2.041, 4.572, 16.657], [6.58, 6.255, 14.043], [6.979, 8.534, 16.731], [7.799, 10.11, 15.693], [1.95, 0.062, 14.388], [8.933, 6.338, 16.328], [6.983, 0.561, 10.725], [0.795, 3.022, 16.125], [9.514, 2.174, 15.385], [7.767, 7.573, 15.107], [0.733, 10.241, 17.521], [8.398, 3.6, 14.164], [10.245, 4.581, 15.121], [2.047, 5.731, 14.361], [6.845, 2.69, 15.375], [4.964, 5.369, 15.466]]}, "structure_after_r2SCAN": {"cell_angstrom": [10.5, 10.5, 29.0], "elements": "O O O O O O Si O O O O Si O Si O O O O O O Si Si O O O Si O O Si Si O O Si O O O Si Si O O O Si O Si O Si O O O O O Si Si Si O O Si Si O Si O Si O Si O O O Si O O O Si O O O Hf O O O Hf Hf Hf O O O Hf Hf O O O O O O O O O O O Hf O O Hf O Hf O Hf O O Hf Hf O O Hf O O Hf Hf Hf O O O O O Hf Hf Hf O O O O O O Hf O O O Hf Hf O O Hf Hf O O O O Sc O O Sc Sc O Sc Sc O Sc O O Sc Sc O O O O", "tags": "10001101011011010100010001101011110100110100101110011000110110110010001012112222121121221212222111111221211221212112211222212111121221121112221211111111111111111111", "positions_angstrom": [[0.406, 5.722, 12.674], [0.661, 9.747, 8.311], [6.392, 0.08, 6.047], [7.056, 6.276, 7.936], [9.326, 1.262, 11.905], [6.583, 4.294, 9.776], [3.548, 4.322, 8.558], [3.304, 8.501, 14.818], [1.014, 5.761, 5.688], [0.99, 9.452, 10.758], [7.477, 3.03, 11.756], [2.032, 4.522, 5.987], [4.02, 7.3, 11.482], [7.161, 9.541, 10.016], [0.21, 8.219, 6.193], [8.69, 2.06, 9.572], [8.786, 9.761, 7.036], [3.97, 5.448, 9.595], [6.623, 9.384, 8.461], [3.448, 2.837, 9.206], [7.683, 5.137, 8.867], [5.596, 7.38, 11.841], [4.848, 4.446, 7.589], [6.923, 8.059, 6.111], [3.56, 4.6, 5.336], [0.462, 6.388, 9.641], [6.189, 5.837, 11.837], [0.083, 6.417, 8.1], [1.466, 10.43, 9.553], [8.781, 2.547, 8.061], [6.366, 8.4, 10.849], [2.597, 4.944, 11.648], [4.42, 9.306, 15.646], [3.576, 10.135, 16.83], [0.452, 0.403, 5.933], [1.316, 0.752, 12.747], [10.4, 6.648, 6.49], [6.131, 1.59, 6.614], [0.478, 4.836, 10.154], [10.842, 7.286, 14.903], [1.228, 3.154, 5.538], [1.012, 4.618, 11.653], [7.602, 1.926, 7.173], [0.953, 1.858, 6.5], [1.962, 6.943, 9.934], [5.069, 4.354, 5.982], [8.446, 5.543, 10.259], [5.822, 7.739, 13.392], [8.779, 9.417, 10.148], [2.431, 1.623, 7.109], [10.278, 2.245, 7.554], [0.426, 1.581, 11.708], [8.016, 1.705, 10.981], [3.51, 1.493, 8.301], [5.62, 2.829, 5.662], [5.017, 1.381, 7.767], [0.989, 6.004, 14.153], [7.36, 4.715, 11.26], [8.871, 6.285, 6.003], [3.143, 6.189, 10.726], [0.945, 1.376, 10.172], [7.275, 6.494, 6.345], [9.719, 8.951, 12.638], [9.998, 8.817, 11.066], [2.263, 4.556, 7.599], [8.531, 4.134, 7.929], [10.066, 7.314, 10.566], [10.399, 9.663, 6.866], [6.222, 5.468, 5.59], [3.064, 0.186, 9.11], [4.895, 10.667, 14.875], [7.186, 9.444, 6.926], [5.438, 2.862, 17.217], [4.945, 10.517, 23.477], [5.448, 8.222, 16.216], [10.312, 7.704, 19.048], [10.182, 2.87, 21.475], [8.441, 8.077, 23.431], [8.447, 10.519, 23.479], [6.692, 4.118, 23.059], [6.735, 2.624, 19.067], [8.444, 1.459, 21.954], [3.252, 4.316, 19.191], [6.8, 0.714, 17.951], [4.943, 2.824, 23.426], [8.592, 1.482, 16.337], [4.948, 6.704, 21.953], [10.194, 0.34, 21.665], [10.622, 6.155, 17.857], [4.942, 5.267, 23.485], [9.416, 8.318, 17.401], [3.188, 2.864, 21.474], [1.448, 5.264, 23.489], [10.189, 8.118, 21.474], [6.696, 0.341, 21.662], [0.75, 3.635, 17.948], [7.418, 6.33, 17.252], [8.621, 6.74, 19.878], [3.184, 2.454, 19.361], [8.343, 1.594, 19.903], [10.185, 0.989, 17.751], [6.697, 9.369, 23.051], [6.69, 2.867, 21.471], [6.8, 4.382, 16.554], [8.442, 5.269, 23.489], [10.127, 2.41, 19.084], [6.46, 4.56, 18.783], [1.438, 2.822, 23.43], [10.191, 4.119, 23.064], [6.787, 6.527, 19.139], [6.696, 5.588, 21.669], [5.041, 1.653, 19.824], [8.444, 6.707, 21.959], [4.889, 6.868, 19.824], [6.963, 8.529, 18.625], [3.198, 9.366, 23.052], [1.448, 6.701, 21.956], [4.241, 1.562, 16.222], [3.182, 7.011, 17.528], [3.204, 8.113, 21.467], [8.437, 2.826, 23.432], [4.951, 8.075, 23.425], [10.196, 5.592, 21.677], [3.254, 8.078, 19.296], [4.944, 1.455, 21.952], [1.984, 5.345, 18.108], [1.433, 9.061, 18.764], [0.928, 10.093, 15.441], [1.388, 1.663, 19.86], [1.453, 8.072, 23.423], [8.363, 3.068, 17.807], [3.196, 5.586, 21.666], [10.195, 9.37, 23.057], [2.663, 1.799, 17.521], [8.18, 5.024, 12.785], [1.446, 10.513, 23.482], [3.808, 6.478, 15.588], [6.305, 10.088, 19.503], [1.626, 6.725, 19.813], [3.192, 0.338, 21.663], [1.443, 1.454, 21.956], [3.194, 4.118, 23.059], [4.468, 9.625, 19.414], [6.697, 8.116, 21.467], [8.28, 5.016, 15.318], [0.537, 3.164, 12.19], [9.761, 9.039, 14.546], [2.774, 1.968, 14.965], [2.754, 4.756, 16.363], [7.067, 6.282, 13.944], [7.479, 8.611, 16.594], [8.335, 10.183, 15.596], [2.346, 0.067, 14.163], [9.461, 6.404, 16.209], [6.921, 0.519, 10.727], [1.333, 3.186, 15.907], [10.052, 2.295, 15.267], [8.253, 7.629, 14.996], [1.445, 10.449, 17.325], [8.907, 3.607, 14.027], [10.854, 4.759, 15.03], [2.587, 6.066, 14.13], [7.401, 2.715, 15.27], [5.534, 5.416, 15.337]]}, "run_times": ["melt and quench of 2 cells with the learned potential PET-MAD, 64 runs (164 atoms): 3,988 to 5,623 s each on 4 vCPUs (AMD EPYC).", "r²SCAN relaxation, 127 runs (164 atoms): 100 to 1,087 s each on 16 vCPUs (AMD EPYC, Intel Xeon).", "HSE06 single point, 4 runs (164 atoms): 388 to 533 s each on 16 vCPUs (AMD EPYC)."]}